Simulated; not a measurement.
{"formula": "FeO3", "space_group": "C2/m", "property": "electric field gradients and quadrupole couplings", "method": {"name": "r²SCAN+U+rVV10 (U = 2.5 eV on Fe)", "program": "dft", "known_error": "In our tests on 74 crystals, none a known magnet or with a U, 83 quadrupole couplings lay typically 10% from the measured ones, but small ones can be far off, and in four salts with nearly degenerate d orbitals Fe's Mössbauer splittings were mostly 1.6 to 3 times too large."}, "notes": ["The gradients are for atoms at rest. Vzz is the tensor's principal value of largest size. A coupling is the size of eQVzz/h, for the isotope's tabulated quadrupole moment Q (Stone, IAEA, INDC(NDS)-0833, 2021). A site's number counts its element's sites in the structure's order.", "The gradients are those of the magnetic state, whose order, uneven filling of the orbitals or slight distortion can give a site a gradient or an asymmetry that the structure's symmetry forbids. Where it makes a site's atoms differ, the largest is given. An NQR line leaves out the hyperfine field of that order, which would split it.", "The remaining notes are on the crystal's structure and ground state.", "In our tests on oxides, the gap in r²SCAN with a U missed measured ones by 0.5 eV on average, and was about as often too wide as too narrow.", "r²SCAN+U+rVV10 can choose the wrong magnetic order, or give one to a crystal that really has none."], "caution": "The crystal's structure or ground state is in some doubt; see the notes after the results.", "structure": {"cell": {"a": 15.764, "b": 2.748, "c": 5.371, "beta": 107.44}, "sites": [["Fe", "4i", 0.1883, 0, 0.2762], ["O", "4i", 0.0161, 0, 0.117], ["O", "4i", 0.3202, 0, 0.4945], ["O", "4i", 0.3244, 0, 0.9471]], "relaxed_in": "r²SCAN+U+rVV10 (U = 2.5 eV on Fe)", "starting_structure": "a calculated one from the Alexandria database"}, "values": {"sites": {"Fe": {"Vzz_1e21_V_per_m2": 8.41, "asymmetry": 0.71}, "O1": {"Vzz_1e21_V_per_m2": 14.2, "asymmetry": 0.07, "Vzz_axis": "towards a neighbouring O", "isotope": "17O", "quadrupole_coupling_size_MHz": 8.78, "highest_NQR_line_MHz": 2.63}, "O2": {"Vzz_1e21_V_per_m2": -3.19, "asymmetry": 0.29, "Vzz_axis": "at 79° to its shortest bond (to Fe)", "isotope": "17O", "quadrupole_coupling_size_MHz": 1.98, "highest_NQR_line_MHz": 0.583}, "O3": {"Vzz_1e21_V_per_m2": -5.06, "asymmetry": 0.5, "Vzz_axis": "at 89° to its shortest bond (to Fe)", "isotope": "17O", "quadrupole_coupling_size_MHz": 3.14, "highest_NQR_line_MHz": 0.901}}}, "ground_state": {"method": "r²SCAN+U+rVV10", "program": "dft", "energy_above_hull_meV_per_atom": 282, "magnetic_order": "antiferromagnetic"}, "notes_on_the_results": {"notes": ["By Löwdin's projections, O1's p orbital along the axis of Vzz holds 1.17 electrons, and the two across it 1.49 each on average; O2's p orbital along the axis of Vzz holds 1.72 electrons, and the two across it 1.62 each on average; O3's p orbital along the axis of Vzz holds 1.73 electrons, and the two across it 1.57 each on average. These counts move charge from anions to cations, so they compare only between sites with like neighbours, and to about 0.03 electron. In our tests such counts followed large changes of a gradient, but not always those of about 10%.", "The remaining notes are on the crystal's structure and ground state.", "The crystal holds O₂ or O₃ units that are hardly reduced. They gain from oxygen's fitted energy without having reacted, so it looks more stable than it is.", "In its magnetic order, a distortion strains the crystal by up to 0.4% and shifts atoms by up to 0.01 Å, which is averaged out in the structure that is given.", "The electrons with a U may settle in several states, and this is the lowest that a search found in this cell."]}, "run_times": {"this_property": ["r²SCAN+U+rVV10 single point with electric field gradients (16 atoms, 240 k-points, spin-polarised): 2.5 min on 16 vCPUs (Intel Xeon).", "r²SCAN+U+rVV10 single point (16 atoms, 240 k-points, spin-polarised): 2.1 min on 16 vCPUs (Intel Xeon).", "Together these used 73 vCPU-minutes."]}}